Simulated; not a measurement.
{"property": "core-level binding energies and their shifts (XPS)", "surface": "Ru(0001), with a quarter layer of O in hcp hollows (2×2)", "species": "pyridine (pyridine), adsorbed whole. Its N is bonded to 1 Ru of the surface.", "structure_from": "r²SCAN+rVV10 in our DFT code relaxed it, after a search with a learned potential. It's the lowest structure found in which the adsorbate stays whole, and its reactions, which may lead lower, weren't searched for. In that functional it lies at -1.59 eV from the clean slab and the free adsorbate.", "series": ["Core levels after adsorption of aromatic rings on Ru(0001), with a quarter layer of O in hcp hollows (2×2), changing the ring", "Core levels after adsorption of pyridine on metals with adsorbed O, changing the metal, with its usual cover of O", "Core levels after adsorption of pyridine on the metals, nitrides and oxides that meet in selective deposition, changing the surface", "Core levels after adsorption of pyridine on Ru(0001), changing how the surface is ended"], "slab": "The slab was cut from the bulk crystal, with 4 atomic layers. The lowest 2 are held at the bulk's places. Here its cell has 64 Ru, 4 O, 5 C, N and 5 H in all, on 1.01 nm², which makes 0.99 of the added species per nm².", "definition": "A binding energy is the energy that takes one electron out of that atom's core shell, with the other electrons relaxed and the nuclei held, as in the main line of an X-ray photoelectron spectrum (XPS). It counts from the Fermi level. For a shift from a gas, the clean face's work function is added. A shift is this line less the other, so that a positive one is a higher binding energy. Its initial-state part is the change in the depth of the shell's Kohn–Sham level without a hole, and its final-state part is the rest, which is negative where the hole is better screened. Satellites, multiplets and vibrations are left out.", "method": "Plane-wave PAW DFT in VASP 6.6.1, in r²SCAN, RPBE and PBEsol, all on that one structure, with a cutoff of 450 eV, real-space projectors, Gaussian smearing of 0.15 eV, a shifted 3×3 mesh, and the Coulomb kernel cut off across the vacuum. The PAW files are Ru, O, C, N_GW and H. Each energy is the difference of two self-consistent total energies, with and without the hole (ΔSCF). The hole is spherical and has no spin, and the rest of the core is frozen. The runs have no spin. The electron goes to the Fermi level. Our own classical correction, for a charge and its mirror image with the calculated dipole, takes out the repulsion of the hole's periodic images. Charges are Bader's, from critic2, and count the hole's own. They're only a rough guide to a shift, since a hole makes its atom's basin swell, and the border between two atoms of one element moves easily. So a species' gain of Bader electrons overstates what the hole draws from the slab, most of all where its atom is bonded to the surface. A bond here is a distance within about 0.4 Å of the sum of two covalent radii.", "scale": "The calculation gives only differences, so each functional is made to match one measured line of each element, which no shift depends on: N 1s at 405.52 eV in NH3 gas (as given by Jana and Herbert, 2023); C 1s at 290.84 eV in CH4 gas (as given by Wang and Chong, 2025); Ru 3d5/2 at 280 eV from the Fermi level in ruthenium (as given by the X-Ray Data Booklet).", "known_errors": "Our lab check was on faces of metals, clean and with atoms or small molecules. r²SCAN missed 19 measured shifts of the substrate's own top atoms by 0.07 eV on average, or 20% of their mean size (RPBE by 0.06 eV and PBEsol by 0.06 eV), and by 0.1 at most, and had the right sign in 15 of the 15 of 0.2 eV or more. It missed 34 binding energies by 0.20 eV on average, or 0.05% (RPBE by 0.26 eV and PBEsol by 0.27 eV), and by 0.7 at most. In a change of those from one species or surface to another it missed by 0.29 eV, or 23% of the changes' mean size. That met our own marks. It had no case like this one, with such a species on this sort of substrate, so these values' errors may be larger. On the molecules by which we chose the PAW files, r²SCAN's shifts differed on average from those of all-electron PySCF, whose whole core relaxes, by 0.04 eV for N (1%; 8 molecules; 0.02 eV in the final-state part alone), 0.05 eV for C (1%; 10 molecules; 0.03 eV in the final-state part alone) and 0.34 eV for Ru (5%; 3 molecules; 0.07 eV in the final-state part alone). In tests on Al, Cu or Ru, a line moved by 0.02 eV on average and 0.07 at most with the holes twice as far apart, at the same coverage (6 holes, in PBEsol); by 0.01 eV on average and 0.02 at most with a finer k-mesh (6 holes, in PBEsol); by 0.04 eV on average and 0.14 at most with a cutoff of 600 eV and exact projectors (6 holes, in r²SCAN). At the top of a tall species the holes' distance moved one by 0.11 eV. No thicker slab of a metal was tested. No shift of a surface species from a free molecule was checked against measurements, and such a one also has the error of the face's vacuum level. The lines are for this coverage, and include the field of the species in the other cells. In three PBEsol tests outside metals, a quarter of the coverage moved a line by 0.14 to 0.37 eV, or 14 to 27% of the species' change to the vacuum level. A line also depends on its structure: bonds 0.02 Å shorter moved one molecule's Hf 4f by 0.22 eV.", "substrate": {"about": "Its own lines are of a hole in a supercell of 96 atoms of the bulk crystal, at the slab's calculated lattice. The scales' crystals have lattices of their own, so even a pure metal's line can differ a little from the one that sets its scale.", "binding_energy_eV": {"Ru 3d5/2": {"r²SCAN": 279.99, "RPBE": 280.0, "PBEsol": 279.99}}, "clean_face's_work_function_eV": {"r²SCAN": 5.21, "RPBE": 5.02, "PBEsol": 5.3}, "work_function_with_the_species_in_r²SCAN_eV": 3.83}, "lines": [{"line": "N 1s", "atom": "N1", "which_is": "N in pyridine, bonded to 2 C, and to Ru of the surface", "atoms_like_it_with_itself": 1, "bond_lengths_ang": {"C": [1.35, 1.35], "surface Ru": [2.21]}, "height_over_the_clean_face's_outermost_heavy_atom_ang": 1.1, "binding_energy_eV": {"r²SCAN": 399.23, "RPBE": 399.16, "PBEsol": 399.31}, "shifts": [{"from": "free pyridine's N bonded to 2 C", "eV": {"r²SCAN": -0.14, "RPBE": -0.3, "PBEsol": -0.07}, "initial-state_part_in_r²SCAN_eV": 2.82, "final-state_part_in_r²SCAN_eV": -2.96}], "in_r²SCAN": {"bader_charge_without_and_with_the_hole_e": [-1.27, -1.21], "species'_gain_of_bader_electrons_with_the_hole": 0.79, "correction_for_the_hole's_images_already_included_eV": 0.0}}, {"line": "C 1s", "atom": "C2", "which_is": "C in pyridine, bonded to H, N and C", "atoms_like_it_with_itself": 2, "bond_lengths_ang": {"H": [1.08], "N": [1.35], "C": [1.38]}, "height_over_the_clean_face's_outermost_heavy_atom_ang": 1.8, "binding_energy_eV": {"r²SCAN": 285.01, "RPBE": 284.92, "PBEsol": 284.99}, "shifts": [{"from": "free pyridine's C bonded to H, N and C", "eV": {"r²SCAN": -1.11, "RPBE": -1.28, "PBEsol": -1.1}, "initial-state_part_in_r²SCAN_eV": 1.62, "final-state_part_in_r²SCAN_eV": -2.73}], "in_r²SCAN": {"bader_charge_without_and_with_the_hole_e": [0.49, -0.76], "species'_gain_of_bader_electrons_with_the_hole": 0.77, "correction_for_the_hole's_images_already_included_eV": -0.01}}, {"line": "C 1s", "atom": "C3", "which_is": "C in pyridine, bonded to H and 2 C", "atoms_like_it_with_itself": 3, "bond_lengths_ang": {"H": [1.08], "C": [1.38, 1.39]}, "height_over_the_clean_face's_outermost_heavy_atom_ang": 3.1, "binding_energy_eV": {"r²SCAN": 284.74, "RPBE": 284.68, "PBEsol": 284.72}, "shifts": [{"from": "free pyridine's C bonded to H and 2 C (the one at 290.70 eV in r²SCAN, 1.39 and 1.39 Å from its heavy neighbours)", "eV": {"r²SCAN": -0.75, "RPBE": -0.92, "PBEsol": -0.79}, "initial-state_part_in_r²SCAN_eV": 1.48, "final-state_part_in_r²SCAN_eV": -2.23}], "in_r²SCAN": {"bader_charge_without_and_with_the_hole_e": [0.11, -1.27], "species'_gain_of_bader_electrons_with_the_hole": 0.74, "range_of_the_like_atoms'_initial-state_shifts_from_this_one_eV": [0.0, 0.29], "correction_for_the_hole's_images_already_included_eV": -0.05}}, {"line": "Ru 3d5/2", "atom": "Ru4", "which_is": "surface Ru bonded to 9 Ru, and to N of the species", "atoms_like_it_with_itself": 1, "bond_lengths_ang": {"Ru": "2.62 to 2.72", "species N": [2.21]}, "height_over_the_clean_face's_outermost_heavy_atom_ang": -1.1, "binding_energy_eV": {"r²SCAN": 279.68, "RPBE": 279.71, "PBEsol": 279.74}, "shifts": [{"from": "the substrate's own line", "eV": {"r²SCAN": -0.31, "RPBE": -0.29, "PBEsol": -0.26}, "initial-state_part_in_r²SCAN_eV": -0.29, "final-state_part_in_r²SCAN_eV": -0.02}], "in_r²SCAN": {"bader_charge_without_and_with_the_hole_e": [0.14, -0.15], "correction_for_the_hole's_images_already_included_eV": 0.0}}], "agreement_of_the_functionals": {"shifts_whose_sign_they_agree_on": 3, "shifts_whose_sign_they_disagree_on": 0, "other_shifts_within_0.1_eV_of_zero_in_one_or_more": 1, "their_mean_span": "0.16 eV, or 27% of the shifts' mean size"}, "clean_face's_top_atoms'_binding_energies_in_r²SCAN_eV": ["Ru bonded to O and 9 Ru, 1.1 Å deep: 280.10", "Ru bonded to 9 Ru, 1.2 Å deep: 279.49", "Ru bonded to 12 Ru, 3.2 Å deep: 280.20"], "structure": {"about": "In Å, with z along the outward normal. The atoms with lines are numbered, and the rest of the species and the slab's nearest atoms follow.", "cell_ang": [[10.788, 0.0, 0.0], [-5.394, 9.343, 0.0], [0.0, 0.0, 23.0]], "atoms": ["N1 0.00 0.00 0.00", "C2 1.15 0.14 0.69", "C3 1.19 0.44 2.04", "Ru4 0.00 -0.20 -2.21", "C 0.00 0.60 2.74", "C -1.18 0.44 2.05", "C -1.14 0.14 0.70", "H 0.00 0.85 3.80", "H -2.15 0.54 2.53", "H -2.07 0.01 0.15", "H 2.07 0.01 0.14", "H 2.15 0.55 2.52", "O -2.70 -1.78 -1.09", "O 2.71 -1.78 -1.09", "Ru 2.71 -0.13 -2.25", "Ru -2.72 -0.13 -2.25", "Ru 0.00 -1.78 -4.30", "Ru -1.36 0.58 -4.31", "Ru 1.36 0.58 -4.31", "Ru -1.44 2.10 -2.23", "Ru 1.44 2.09 -2.23", "Ru -1.27 -2.60 -2.22", "Ru 1.27 -2.60 -2.22", "O 0.00 2.90 -1.09"]}, "run_times": ["the ground state of a slab in VASP, in PBEsol and then RPBE and then r²SCAN (79 atoms): 1,753 s on 16 vCPUs (Intel Xeon).", "a core hole of a slab in VASP, in PBEsol and then RPBE and then r²SCAN, 4 runs (79 atoms): 1,772 to 5,178 s each on 16 vCPUs (AMD EPYC)."]}